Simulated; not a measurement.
{"formula": "AgNiCl4", "space_group": "P2/m", "property": "band gap", "method": {"name": "HSE06, without phonons or spin–orbit coupling", "program": "dft", "known_error": "In our tests on 44 magnetic insulators of 3d metals, HSE06 missed the measured gap, mostly an edge of absorption, by 0.7 eV on average, and was usually too wide."}, "notes": ["Whether the gap is direct is judged in the zone of the magnetic cell, which is twice as large as the crystal's primitive cell and folds its bands.", "HSE06 can hold up moments and open a false gap in a compound that is really a metal, as many with one d electron or a mixed valence are.", "The remaining notes are on the crystal's structure and ground state.", "r²SCAN+U+rVV10 can choose the wrong magnetic order, or give one to a crystal that really has none."], "structure": {"cell": {"a": 6.173, "b": 3.506, "c": 6.565, "beta": 114.14}, "sites": [["Ag", "1a", 0, 0, 0], ["Ni", "1f", 0, 0.5, 0.5], ["Cl", "2m", 0.2494, 0, 0.7213], ["Cl", "2n", 0.2328, 0.5, 0.2697]], "relaxed_in": "r²SCAN+U+rVV10 (U = 2.4 eV on Ni)", "starting_structure": "a calculated one from the Alexandria database"}, "values": {"band_gap_eV": 0.93, "gap_type": "indirect", "least_direct_gap_eV": 1.16, "sizes_of_the_largest_moments_within_atomic_spheres_μB": {"Ni": 1.69, "Ag": 0.42, "Cl": 0.28}}, "ground_state": {"method": "r²SCAN+U+rVV10", "program": "dft", "energy_above_hull_meV_per_atom": 33, "band_gap_eV": 0.1, "magnetic_order": "antiferromagnetic"}, "run_times": {"this_property": ["HSE06 single point with band energies, 3 runs (12 atoms, 30 k-points, spin-polarised): from 42 s (bands at 9 k-points) to 60 s (bands at 11 k-points) on 16 vCPUs (Intel Xeon), summing to 2.5 min.", "PBEsol+U single point, 2 runs (12 atoms, 12 k-points, spin-polarised): 5 to 12 s each on 4 vCPUs (Intel Xeon).", "PBEsol+U search for the lowest filling of the orbitals (12 atoms, 12 k-points, spin-polarised, light settings): 8 s on 4 vCPUs (Intel Xeon).", "Together these used 41 vCPU-minutes."]}}